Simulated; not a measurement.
{"formula": "BaMn2As2", "space_group": "I4/mmm", "property": "relaxed structure and ground state", "method": {"name": "MS2", "program": "VASP 6.6.1", "in_general": "The crystal is relaxed with density functional theory in VASP, a plane-wave PAW code, using MS2, a meta-GGA functional, with spin. DFT starts from a learned potential's guess (PET-MAD or PET-OMat) where that lies near the starting structure, and from the starting structure too where the guess goes far. A few collinear magnetic orders are tried wherever a moment survives, and the relaxation keeps the starting symmetry unless such an order lowers it. All this is at 0 K, for perfectly ordered crystals, without zero-point energy, spin–orbit coupling, a Hubbard U or long-range dispersion forces. VASP gives the energies, forces and stresses, and our own optimiser moves the atoms and the cell, with the stress corrected for the finite cutoff. In our tests, runs on one structure settled in states up to 0.17 eV per atom apart, and volumes were up to 8% too small."}, "values": {"volume_Å3_per_atom": 22.48, "density_g_per_cm3": 5.87, "formation_energy_eV_per_atom": -0.801, "band_gap_eV": 0.31, "least_direct_gap_eV": 0.47, "magnetic_order": "antiferromagnetic", "net_spin_moment_μB_per_formula_unit": 0.0, "largest_atomic_spin_moment_μB": 3.72}, "structure": {"cell": {"a": 4.108, "c": 13.32}, "sites": [["Ba", "2a", 0, 0, 0], ["Mn", "4d", 0, 0.5, 0.25], ["As", "4e", 0, 0, 0.3591]], "relaxed_in": "MS2", "starting_structure": "a calculated one from the Materials Project", "before_relaxation": {"space_group": "I4/mmm", "cell": {"a": 4.264, "c": 13.381}, "sites": [["Ba", "2a", 0, 0, 0], ["Mn", "4d", 0, 0.5, 0.25], ["As", "4e", 0, 0, 0.3619]]}}, "notes_on_the_results": {"notes": ["Relaxed BaMn₂As₂: space group I4/mmm, 5 atoms in the primitive cell, 22.48 Å³ per atom, 5.87 g/cm³", "Neighbours: Ba has 8 As at 3.46 Å [BaAs₈ cube]. Mn has 4 As at 2.52 Å and 4 Mn at 2.90 Å [MnAs₄ tetrahedron]. As has 4 Mn at 2.52 Å and 4 Ba at 3.46 Å. The shortest Ba–Mn distance is 3.91 Å.", "DFT ends in this structure both from the starting structure and from a learned potential's guess.", "Formation energy: −0.801 eV per atom, from bcc Ba (space group Im-3m), antiferromagnetic distorted δ-Mn (space group I4/mmm, not its usual form) and grey As (space group R-3m).", "Magnetism: antiferromagnetic, with no net moment. Spins are opposed in all of the Mn–Mn pairs at 2.90 Å and in none at 4.11 Å. The spins form alternating (101) layers, 2.0 Å apart. The moments within atomic spheres, whose radii are about 0.4 of each atom's shortest bond and so grow with it, are Mn ±3.72 μB.", "This is the lowest state found from 21 collinear starts (one more did not converge). On one structure close to the final one, rougher runs with fewer k-points give the states these energies in meV per Mn, by the share of Mn–Mn pairs that are opposed: this order (all at 2.90 Å and all at 6.66 Å), −463; all at 2.90 Å and none at 6.66 Å, −438; half at 2.90 Å and none at 6.66 Å, −316; half at 2.90 Å and half at 6.66 Å, −258; parallel, 0. With each relaxed and with the full k-points, this state lies 393 meV per Mn below parallel spins. The list leaves out further states, from −7.1 up. In the list, the states at −316, −258 and 0 are metals.", "Band gap (MS2): 0.31 eV, indirect, from a point near k = (0.04, 0.03, 0) to a point near k = (0, 0, 0.64). The least direct gap is 0.47 eV, at a point near k = (0, 0, 0.64). Here k is in the reciprocal axes of the conventional cell."]}, "run_times": {"this_calculation": ["VASP, MS2 single point, 35 runs: from 2.5 min (5 atoms, 36 k-points, spin-polarised, light settings) to 24 min (10 atoms, 128 k-points, spin-polarised, light settings) on 4 vCPUs (AMD EPYC), summing to 5.2 h.", "VASP, MS2 single point, 15 runs (spin-polarised): from 4.8 min (10 atoms, 128 k-points, light settings) to 21 min (20 atoms, 64 k-points) on 16 vCPUs, summing to 2.3 h.", "The learned potential PET-OMat, finite-difference Hessian to precondition DFT's relaxation, 14 runs: from 8 s to 15 s (both of those: 5 atoms) on 4 vCPUs (AMD EPYC), summing to 3.1 min.", "VASP, MS2 relaxation, 14 runs (spin-polarised): from 7.4 min (5 atoms, 75 k-points, 4 steps) to 76 min (10 atoms, 120 k-points, 6 steps) on 16 vCPUs, summing to 5.7 h.", "VASP, MS2 single point, unfinished (20 atoms, 108 k-points, spin-polarised, light settings): 6.0 h on 16 vCPUs (AMD EPYC).", "VASP, MS2 single point with band energies (5 atoms, 256 k-points, bands at 137 k-points, spin-polarised): 15 min on 16 vCPUs (AMD EPYC).", "Together these used 249 vCPU-hours."]}}